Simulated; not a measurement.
{"formula": "SrRh4Bi12", "space_group": "Im-3", "property": "electric field gradients and quadrupole couplings", "method": {"name": "r²SCAN+rVV10", "program": "dft", "known_error": "In our tests on 74 crystals, 83 quadrupole couplings of various elements lay typically 10% from the measured ones, and within 25% four times in five, though small ones can be far off."}, "notes": ["The gradients are for atoms at rest. Vzz is the tensor's principal value of largest size. A coupling is the size of eQVzz/h, for the isotope's tabulated quadrupole moment Q (Stone, IAEA, INDC(NDS)-0833, 2021, and for Bi arXiv:2503.19488). The gradients are calculated with harder PAW data than usual, which can change the gradients at elements other than Bi by about a tenth.", "Spin–orbit coupling is left out, which can move the gradients at and beside Bi. In our tests it moved some heavy elements' by next to nothing, and Bi's in Bi₂Se₃ by over half."], "caution": "Some of these results are doubtful; see the notes after them.", "values": {"sites": {"Sr": {"Vzz_1e21_V_per_m2": 0.0}, "Rh": {"Vzz_1e21_V_per_m2": null}, "Bi": {"Vzz_1e21_V_per_m2": -30.0, "asymmetry": 0.22, "Vzz_axis": "along ⟨100⟩", "isotope": "209Bi", "quadrupole_coupling_size_MHz": 306, "highest_NQR_line_MHz": 50.8}}}, "structure": {"cell": {"a": 9.738}, "sites": [["Sr", "2a", 0, 0, 0], ["Rh", "8c", 0.25, 0.25, 0.25], ["Bi", "24g", 0, 0.1593, 0.3366]], "relaxed_in": "r²SCAN+rVV10", "starting_structure": "a calculated one from the Alexandria database"}, "ground_state": {"method": "r²SCAN+rVV10", "program": "dft", "energy_above_hull_meV_per_atom": 0, "magnetic_order": "none"}, "notes_on_the_results": {"notes": ["In 10²¹ V/m², Vzz comes out as −0.37 (asymmetry 0.00) at Rh. That isn't given as a value, since it changes much with the k-points.", "By Löwdin's projections, Bi's p orbital along the axis of Vzz holds 1.12 electrons, and the two across it 1.03 each on average. These counts move charge from anions to cations, so they compare only between sites with like neighbours, and to about 0.03 electron. In our tests an imbalance of under 0.2 electron followed the gradient poorly."]}, "run_times": {"this_property": ["r²SCAN+rVV10 single point with electric field gradients, 2 runs (17 atoms, 800 eV cutoff): 25 s (8×8×8 k-mesh) and 49 s (6×6×6 k-mesh) on 16 vCPUs.", "r²SCAN+rVV10 single point (17 atoms, 6×6×6 k-mesh): 20 s on 16 vCPUs (Intel Xeon).", "Together these used 25 vCPU-minutes."]}}